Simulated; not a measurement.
{"formula": "PbZrO3", "space_group": "Pbam", "property": "barrier to an ion's migration", "of": {"ion": "Pb", "charge": 2, "mechanism": "interstitial", "path": "the easiest"}, "method": {"name": "a search for hops in the learned potential PET-MAD, which gave no path to be calculated in r²SCAN", "program": "UPET 0.3.1 and ASE 3.30", "known_error": "For insulators' own interstitials we have compared only four barriers with measurements, and plain r²SCAN was 0.2 to 0.4 eV too low for F in three fluorites, and 0.06 for Ag in AgBr."}, "notes": ["Within one search, any second potential only recalculates the energies, with no atom moved, and its figures aren't given here.", "The values leave out spin–orbit coupling.", "The remaining notes are on the crystal's structure and ground state.", "The gap in r²SCAN is typically 20 to 30% too narrow, by our tests.", "With spin–orbit coupling a gap in r²SCAN is usually too narrow, so it needn't be nearer the real one than the gap without."], "caution": "The crystal's structure or ground state is in some doubt; see the notes after the results.", "values": {"barrier_eV": null}, "structure": {"cell": {"a": 5.917, "b": 11.825, "c": 8.221}, "sites": [["Pb", "4g", 0.2027, 0.1302, 0], ["Pb", "4h", 0.1936, 0.1243, 0.5], ["Zr", "8i", 0.2397, 0.3762, 0.2504], ["O", "4e", 0, 0, 0.2964], ["O", "4f", 0, 0.5, 0.269], ["O", "4g", 0.1987, 0.9031, 0], ["O", "4h", 0.2233, 0.8444, 0.5], ["O", "8i", 0.0328, 0.2383, 0.2205]], "relaxed_in": "r²SCAN", "starting_structure": "a measured one from the Crystallography Open Database"}, "ground_state": {"method": "r²SCAN", "program": "dft", "energy_above_hull_meV_per_atom": 34, "magnetic_order": "none"}, "notes_on_the_results": {"notes": ["No barrier is given, since in the learned potential PET-MAD the atoms round the interstitial rearrange too far for it to be followed from site to site, which can be a sign that the crystal itself is unstable. That rests on structures that the potential relaxed and DFT didn't.", "The remaining notes are on the crystal's structure and ground state.", "The ground state's band edges weren't searched for again with spin–orbit coupling, so its gap with that may be too wide."]}, "run_times": {"this_property": ["The learned potential PET-MAD, relaxations and nudged elastic bands for an interstitial's hops, unfinished (81 atoms): 87 s on 16 vCPUs (Intel Xeon)."]}}